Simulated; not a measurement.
{"formula": "Sc3MgHf", "space_group": "P2_1/m", "property": "electric field gradients and quadrupole couplings", "method": {"name": "r²SCAN", "program": "dft", "known_error": "In our tests on 74 crystals, none a known magnet or with a U, 83 quadrupole couplings lay typically 10% from the measured ones, but small ones can be far off, and in four salts with nearly degenerate d orbitals Fe's Mössbauer splittings were mostly 1.6 to 3 times too large."}, "notes": ["The gradients are for atoms at rest. Vzz is the tensor's principal value of largest size. A coupling is the size of eQVzz/h, for the isotope's tabulated quadrupole moment Q (Stone, IAEA, INDC(NDS)-0833, 2021). A site's number counts its element's sites in the structure's order.", "Spin–orbit coupling is left out, which can move the gradients at and beside Hf. In our tests it moved some heavy elements' by next to nothing, and Bi's in Bi₂Se₃ by over half.", "The gradients are those of the magnetic state, whose order, uneven filling of the orbitals or slight distortion can give a site a gradient or an asymmetry that the structure's symmetry forbids. Where it makes a site's atoms differ, the largest is given. An NQR line leaves out the hyperfine field of that order, which would split it.", "The remaining notes are on the crystal's structure and ground state.", "r²SCAN can give a metal moments that are too large, or that the real one lacks, and can choose the wrong order."], "caution": "Some of these results are doubtful; see the notes after them.", "structure": {"cell": {"a": 5.684, "b": 5.168, "c": 8.53, "beta": 109.03}, "sites": [["Sc", "2e", 0.1486, 0.25, 0.1012], ["Sc", "2e", 0.3358, 0.25, 0.5039], ["Sc", "2e", 0.7404, 0.25, 0.2867], ["Mg", "2e", 0.9243, 0.25, 0.7017], ["Hf", "2e", 0.5195, 0.25, 0.9005]], "relaxed_in": "r²SCAN", "starting_structure": "a calculated one from the Alexandria database"}, "values": {"sites": {"Sc1": {"Vzz_1e21_V_per_m2": -2.15, "asymmetry": 0.07, "Vzz_axis": "at 41° to its shortest bond (to Hf)", "isotope": "45Sc", "quadrupole_coupling_size_MHz": 11.4, "highest_NQR_line_MHz": 2.45}, "Sc2": {"Vzz_1e21_V_per_m2": -1.09, "asymmetry": 0.34, "Vzz_axis": "along its bonds to Hf and Sc", "isotope": "45Sc", "quadrupole_coupling_size_MHz": 5.82, "highest_NQR_line_MHz": 1.23}, "Sc3": {"Vzz_1e21_V_per_m2": -1.17, "asymmetry": 0.23, "Vzz_axis": "towards a neighbouring Sc", "isotope": "45Sc", "quadrupole_coupling_size_MHz": 6.23, "highest_NQR_line_MHz": 1.33}, "Mg": {"Vzz_1e21_V_per_m2": -0.45, "asymmetry": 0.6, "isotope": "25Mg", "quadrupole_coupling_size_MHz": 2.17, "highest_NQR_line_MHz": 0.613}, "Hf": {"Vzz_1e21_V_per_m2": 4.28, "asymmetry": 0.62, "isotope": "177Hf", "quadrupole_coupling_size_MHz": 349, "highest_NQR_line_MHz": 71.7}}}, "ground_state": {"method": "r²SCAN", "program": "dft", "energy_above_hull_meV_per_atom": 63, "magnetic_order": "antiferromagnetic", "kind_of_order_is_decided_in_this_method": false}, "notes_on_the_results": {"notes": ["At Mg and Hf, a coarser mesh of k-points may change the gradient by up to a quarter, or by 0.04 × 10²¹ V/m² where it is small.", "The remaining notes are on the crystal's structure and ground state.", "The magnetic order is undecided, since the lowest states are too close to rank with confidence."]}, "run_times": {"this_property": ["r²SCAN single point with electric field gradients, 2 runs (20 atoms, spin-polarised): 2.9 min (196 k-points) and 4.8 min (384 k-points) on 16 vCPUs (AMD EPYC)."]}}